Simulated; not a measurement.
{"formula": "CaAu4ZnGa2", "space_group": "R-3m", "property": "orbital make-up of the electronic states", "method": {"name": "r²SCAN, with Löwdin's projections of the states", "program": "our DFT code", "known_error": "In our tests on 61 crystals, our DFT code and VASP agreed within 0.05 eV on a centre and 1 point on a share nine times in ten, but another choice of orbitals often changes a share by 10 to 60% of itself, and typically moves a centre by 0.1 eV, or by 0.3 for an early metal's d and 0.7 for a metal's p."}, "notes": ["Our DFT code projects the states on free atoms' orbitals, made orthogonal by Löwdin's method, and our own script averages over energy, so counts and shares are approximate.", "A shell's centre is the mean energy of the middle 80% of its filled states, over all its element's atoms, and its marks are the means around their 10% and 90% points. Its count includes its share of the bonds, so a formally empty shell has one too.", "In our tests against measurement (in arXiv:1505.05245 and arXiv:2007.11150), r²SCAN put the d states of Zn and Cd 1.6 to 3.2 eV too high.", "Energies are from the Fermi level, and states are counted down to −12 eV, or −17 for Zn 3d, Ga 4s and Ga 4p. A shell may have gaps between its marks, so its centre is a mean and needn't be a level. Weight in a distant band can pull a mark far out, and the centre too.", "Densities of states are of both spins, and are converged to about 5%, except beside narrow peaks and in dips. Those at the Fermi level are averaged over about 0.1 eV, so beside a steep edge they take in its tail.", "The rest of the states lies in shells that aren't named, such as most elements' outer s, or in no orbital, as between the atoms. Most metals' empty p shells aren't projected on, so their neighbours' counts and shares take in part of that weight.", "The empty d shell of Ca is projected on for the shares, and not for the counts.", "The d shell of Ca is wide enough to take in part of the neighbours' states, so its weight at the Fermi level can be too high.", "These states are calculated without spin–orbit coupling, which would split Au 5d."], "values": {"filled_shells": {"Au 5d": {"electrons_per_atom": 9.7, "centre_eV": -4.94, "lower_mark_eV": -6.5, "upper_mark_eV": -3.5}, "Zn 3d": {"electrons_per_atom": 10.0, "centre_eV": -7.89, "lower_mark_eV": -8.2, "upper_mark_eV": -6.6}, "Ga 4s": {"electrons_per_atom": 1.5, "centre_eV": -6.34, "lower_mark_eV": -9.1, "upper_mark_eV": -1.2}, "Ga 4p": {"electrons_per_atom": 2.6, "centre_eV": -3.44, "lower_mark_eV": -7.1, "upper_mark_eV": -0.5}}, "states_at_the_fermi_level_per_eV_per_atom": 0.29, "mean_states_per_eV_per_atom_in_ranges_from_the_fermi_level": {"−1.5 to 0 eV": 0.32, "−0.3 to 0 eV": 0.32, "0 to 0.3 eV": 0.29, "0 to 1.5 eV": 0.32}, "shares_at_the_fermi_level_percent": {"Ga 4p": 36, "Au 5d": 13, "Ca 3d": 12, "Ga 4s": 9, "the rest": 29}, "states_at_the_fermi_level_per_eV_per_atom_of_its_element": {"Ca 3d": 0.29, "Au 5d": 0.077, "Zn 3d": 0.005, "Ga 4s": 0.099, "Ga 4p": 0.42}}, "structure": {"cell": {"a": 4.422, "c": 26.846}, "sites": [["Ca", "3a", 0, 0, 0], ["Au", "6c", 0, 0, 0.1379], ["Au", "6c", 0, 0, 0.4012], ["Zn", "3b", 0, 0, 0.5], ["Ga", "6c", 0, 0, 0.251]], "relaxed_in": "r²SCAN", "starting_structure": "a calculated one from the Alexandria database"}, "ground_state": {"method": "r²SCAN", "program": "our DFT code", "energy_above_hull_meV_per_atom": 74, "magnetic_order": "none"}, "notes_on_the_results": {"notes": ["Within 1.5 eV of the Fermi level the density of states, per eV and atom and averaged over about 0.1 eV, is highest (0.40) at +1.30 eV. Within 1.5 eV of the Fermi level it is lowest (0.28) at +1.05 eV."]}, "run_times": {"this_property": ["Our DFT code, r²SCAN single point with density of states, 2 runs (8 atoms, 9×9×9 k-mesh, 17×17×17 k-mesh for the density of states): 28 to 31 s each on 16 vCPUs (AMD EPYC).", "Of these, the runs added for the analysis of the shells (methods run: r²SCAN) used 8.3 vCPU-minutes.", "Of these, the runs added for the analysis of the Fermi level (methods run: r²SCAN) used 7.5 vCPU-minutes.", "A calculation may also rest on runs that weren't added for it."]}}